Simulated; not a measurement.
{"fragment": "Al(acac)(CH3)", "formula": "AlC6H10O2", "abbreviations": {"acac": "acetylacetonate, C5H7O2"}, "face": "θ-CuAl₂(101)", "about": "Part of a network of reactions for the thermal atomic layer deposition of CuAl2 on itself. The slab was cut from the crystal at rev-vdW-DF2's lattice (a = 6.044, c = 4.870 Å), and is 6.3 Å thick, with its lowest 42% of atoms held and Al and Cu outermost. In rev-vdW-DF2 its surface energy is 20% above that of the lowest face that was tried, (001), at chemical potentials midway between those of the film's equilibria with its two neighbouring solids. In rev-vdW-DF2's tests of this slab with Cl, CO and an adatom, a finer k-mesh than the energies' moved an energy of adsorption by up to 0.03 eV (2.5%), a wider cell (where the site was the same) by 0.01 eV (1.1%), and more held layers by 0.11 eV (10.4%), where the percentages are of those energies' mean size. By rev-vdW-DF2's static energies this ending would take up more Al even at the film's Al-poor limit, so a lone fragment here binds to a face that would probably be partly covered. The film is taken to be this form of the crystal, though it may grow in another, or be amorphous.", "method": "Plane-wave PAW DFT. rev-vdW-DF2 made the structures and vibrations, from starts that learned potentials proposed, and r²SCAN+rVV10, optB88-vdW and RPBE are single points on those structures. optB88-vdW is close kin to rev-vdW-DF2, so their agreement shows little, and RPBE has no dispersion, so it binds large fragments too weakly. A star marks what is adsorbed. Each fragment is alone in its cell on a clean face, where a film that grows is crowded and rough. Energies are electronic, with no zero-point energy unless they say so. The slab is Al48Cu24, with its lowest 30 atoms held, in a cell of 1.41 nm² by 25 Å, with a dipole correction. Its k-mesh is 2×2 shifted for structures and 3×3 shifted for energies, which are extrapolated from a Gaussian smearing of 0.2 eV. Each energy had a search for lower electronic states. rev-vdW-DF2's also tested for a magnet, and the other methods have spin only where it found one. Free molecules and solids were relaxed in rev-vdW-DF2 too, in cells and meshes of their own, and each method has one cutoff for them and the slab. Atoms count as bonded within 1.22 times the sum of their covalent radii plus 0.1 Å, and hollows of different stacking aren't told apart. Wavenumbers are with the slab held still, so by the reduced mass the stretch of a bond to one of its atoms is too low, by up to about half where that atom is much the lighter.", "search": "The learned potential PET-MAD relaxed 112 starts, which were made by docking it at random sites. It then tried 96 changes to the lowest. Another learned potential relaxed 144 more starts. DFT relaxed 5 of the proposed structures.", "known_errors": ["Against 9 binding energies of H, O and small molecules on Ru, Rh and Ir, derived from measurements, the mean absolute error was 0.33 eV (29% of the mean size) in rev-vdW-DF2, 0.49 (43%) in r²SCAN+rVV10, 0.33 (29%) in optB88-vdW and 0.29 (25%) in RPBE. In rev-vdW-DF2, all of them were too strong. RPBE's error is mostly that of NH₃ and two alkanes, which it binds too weakly or not at all. In rev-vdW-DF2, 7 differences between them of over 0.2 eV (0.61 on average) were 25% off, and 100% had the right sign. So rev-vdW-DF2 missed our pass mark (0.2 eV and 25%, with differences under 50% off and 85% right in sign). Trends between faces are barely tested. No measured case had a halogen, a precursor or a large ligand, or was on Mo or a compound.", "In all 26 whole reactions that were checked against tabulated enthalpies (of metal halides, carbonyls and RuO₄), all four methods put the way from the gaseous precursor to the film too far uphill, by a mean 1.6 to 1.9 eV a molecule (47% to 57% of the mean size). Their spread doesn't show this error, and how it's shared among the steps is unknown.", "A random 75 early fragments were searched again, about three times as hard and from another seed. In rev-vdW-DF2 that found a state over 0.1 eV lower (3% of a mean formation energy) in 6 of them, by at most 0.8 eV. The larger ones among them had had about 50 to 65 starts on PET-MAD, where later ones have 112."], "first_starts_that_became_something_else_on_PET-MAD": {"Al(acac)* + CH3*": 3, "Al(cyclo[C(CH3)(O)C(CH3)(O)CH])(CH3)*": 1}, "formation_energy_eV": {"reaction": "Al(solid) + 6 CH4(g) + 2 H2O(g) → Al(acac)(CH3)* + 9 H2(g)", "rev-vdW-DF2": 2.78, "r²SCAN+rVV10": 3.26, "optB88-vdW": 2.32, "RPBE": 5.37, "range": "3.05 eV, 89% of their mean size (0.94 eV without RPBE)", "signs": "agree"}, "in_rev-vdW-DF2": {"bonded": "Al to 2 Al and 1 Cu; C to 1 Al; O to 1 Al (×2)", "bonds_to_the_slab_Å": {"Al1–Cu(s)": [2.42], "Al1–Al(s)": [2.97, 3.0], "C10–Al(s)": [2.11], "O11–Al(s)": [1.92], "O19–Al(s)": [1.92]}, "own_bonds_Å": {"Al1–C2": 1.95, "C6–C10": 1.53, "Al1–O11": 1.84, "C10–O11": 1.48, "C10–C12": 1.48, "C12–C14": 1.35, "C14–C15": 1.49, "Al1–O19": 1.87, "C14–O19": 1.41}, "bader_charge_e": -1.0, "bader_charges_e": {"Al1": 2.24, "C2": -0.72, "C6": 0.02, "C10": -0.1, "O11": -1.43, "C12": -0.06, "C14": 0.4, "C15": 0.04, "O19": -1.46}, "work_function_eV": {"clean": 4.6, "with_it": 4.13}, "d_band_centre_of_the_bonded_atoms_when_clean_eV": -3.3, "largest_move_of_a_slab_atom_Å": 0.39, "poses_and_their_eV_above_it_on_the_structures_mesh": [["Al to 2 Al and 1 Cu; C to 1 Al; O to 1 Al (×2)", 0.0], ["Al to 2 Al and 1 Cu; O to 1 Al (×2); C to 1 Al", 0.13], ["Al to 2 Al and 1 Cu; C to 1 Cu; O to 1 Al (×2)", 0.15], ["Al to 1 Al and 1 Cu; C to 1 Cu; O to 1 Al; C to 1 Al", 0.28], ["Al to 3 Al; O to 1 Al (×2); C to 1 Cu", 0.28]], "structure_Å": "Al1 0.00 0.00 1.86; C2 0.88 -0.21 3.59; H3 1.38 -1.19 3.67; H4 0.15 -0.13 4.41; H5 1.65 0.57 3.75; C6 -2.94 -2.47 2.64; H7 -2.70 -3.40 2.11; H8 -2.35 -2.44 3.57; H9 -4.01 -2.50 2.91; C10 -2.64 -1.25 1.77; O11 -1.22 -1.30 1.38; C12 -3.02 0.01 2.45; H13 -3.97 -0.06 2.98; C14 -2.43 1.22 2.50; C15 -2.95 2.42 3.21; H16 -3.93 2.22 3.66; H17 -2.25 2.74 4.00; H18 -3.05 3.27 2.51; O19 -1.19 1.44 1.87; Al(s) -0.62 -1.89 -0.34; Cu(s) 0.72 0.43 -0.41; Al(s) -0.96 2.28 0.16; Al(s) -3.75 -1.25 -0.02"}, "run_times": ["a search for a fragment's poses with the learned potential PET-MAD (91 atoms): 654 s on 16 vCPUs (AMD EPYC).", "relaxations with a learned potential, and not DFT (91 atoms): 38 s on one shared H100.", "rev-vdW-DF2 relaxation of a slab, 6 runs (72 to 91 atoms): 53 to 263 s each on 16 vCPUs (AMD EPYC, Intel Xeon).", "rev-vdW-DF2 single point on a slab, with a search for lower electronic states, 3 runs (72 to 91 atoms): 18 to 295 s each on 16 vCPUs (AMD EPYC, Intel Xeon).", "r²SCAN+rVV10 single point on a slab, with a search for lower electronic states, 2 runs (72 to 91 atoms): 145 to 322 s each on 16 vCPUs (AMD EPYC, Intel Xeon).", "optB88-vdW single point on a slab, with a search for lower electronic states, 2 runs (72 to 91 atoms): 32 to 49 s each on 16 vCPUs (AMD EPYC, Intel Xeon).", "RPBE single point on a slab, with a search for lower electronic states, 2 runs (72 to 91 atoms): 27 to 69 s each on 16 vCPUs (AMD EPYC, Intel Xeon).", "rev-vdW-DF2 force constants of an adsorbate by finite differences in the DFT code, 4 runs (91 atoms): 381 to 1,141 s each on 16 vCPUs (AMD EPYC, Intel Xeon)."]}